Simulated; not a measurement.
{"formula": "AgV4S8", "space_group": "F-43m", "property": "optical response and colour of a metal", "method": {"name": "r²SCAN", "program": "dft", "known_error": "In our tests on 21 metals, its reflectance near 633 nm missed the measured one by 4 percentage points in the median, but by 19 to 28 in copper, TiN and AuAl₂, and in an earlier test by 38 in VN."}, "notes": ["The spectrum is that of independent particles, without local fields or spin–orbit coupling. The free electrons' damping isn't calculated, but taken as 0.1 eV. The transitions between bands are smeared by 0.1 eV, and their lifetimes, which would smooth peaks and dips, are left out.", "A reflectance is a flat surface's at normal incidence, and the colour is that of its mirror reflection in daylight. They and ε are means over polarisations. The film is free-standing and has that mean ε, and the sunlight is AM1.5G. The sphere is far smaller than the wavelength, and a value for a range is a mean over photon energy. The dip is the lowest clear local minimum from 390 to 750 nm, and its place is only rough.", "These are the figures of the magnetic order that is given, and can change much with that order. The plasma energy and colour can be far off if the moments are false.", "The lowest plasmon is taken as the first energy at which ε₁ rises through zero with an ε₂ under 2, or under 5 if that zero is sharp. The strongest peak of energy loss can lie far higher.", "The remaining notes are on the crystal's structure and ground state.", "Without a U, r²SCAN can turn an insulating sulfide or selenide with moments into a metal, as r²SCAN did GaV₄S₈ in our tests, though most such metals had no gap in HSE06 either.", "r²SCAN can give a metal moments that are too large, or that the real one lacks, and can choose the wrong order."], "structure": {"cell": {"a": 9.852}, "sites": [["Ag", "4a", 0, 0, 0], ["V", "16e", 0.388, 0.388, 0.388], ["S", "16e", 0.1404, 0.1404, 0.1404], ["S", "16e", 0.6246, 0.6246, 0.6246]], "relaxed_in": "r²SCAN", "starting_structure": "a calculated one from the Alexandria database"}, "values": {"unscreened_plasma_energy_of_free_electrons_eV": 1.47, "lowest_plasmon_eV": 6.66, "interband_onset_eV": null, "reflectance_percent": {"450 nm": 32, "550 nm": 25, "633 nm": 39, "650 nm": 39}, "permittivity_at_633_nm": {"ε1": 3.5, "ε2": 11}, "dip_in_reflectance": {"wavelength_nm": 560, "reflectance_percent": 24}, "interband_ε2": {"0.5 eV": 8.7, "0.75 eV": 19, "1 eV": 8.7, "1.25 eV": 16, "1.5 eV": 12, "2 eV": 9.9, "3 eV": 8.2, "5 eV": 7.9}, "colour_CIELAB": {"L*": 61, "a*": 10, "b*": -4, "C*": 11}, "sunlight_absorbed_by_an_opaque_piece_percent": 63, "daylight_through_a_10_nm_film_percent": 53, "absorption_of_a_small_sphere_in_water_um2_per_um3": {"400 to 700 nm": 13, "700 to 1350 nm": 6.2}, "mean_interband_ε2_from_800_to_2500_nm": 14}, "ground_state": {"method": "r²SCAN", "program": "dft", "energy_above_hull_meV_per_atom": 32, "magnetic_order": "ferromagnetic"}, "notes_on_the_results": {"notes": ["The mean ε₁ first rises through zero at 0.35 eV, but with an ε₂ of 14 that is too damped to count as a plasmon. The lowest zero that is sharp, or has little loss, is the plasmon at 6.66 eV.", "Up to 8 eV, the mean ε₂ of the transitions between bands has local peaks of 21 at 0.7 eV, 16 at 1.3 eV and 10 at 3.7 eV. It is already over 1 at 0.3 eV, the lowest energy that is looked at, so no onset is given. A clear window, in which it stays under 1 just above the plasmon, is looked for only where the plasmon lies under 5 eV.", "Between 0.5 and 5 eV, a small sphere of it in water absorbs with its most prominent peak at 2.08 eV, where its cross-section for each volume is 18 μm² per μm³ and ε is 2.4 + 7.5i. By 5 eV that cross-section has risen further, to 53. The sphere's plasmon needs ε₁ near −3.5 and a small ε₂.", "The remaining notes are on the crystal's structure and ground state.", "Another structure of this formula, one from Alexandria in space group C2/m, lies 20 meV per atom below the crystal.", "The ground state's Fermi level lies about 0.2 eV below a gap of about 0.3 eV, with 1 hole between them for every 13 atoms."]}, "run_times": {"this_property": ["r²SCAN single point with independent-particle optics (13 atoms, 8×8×8 k-mesh, 153 bands, k·p interpolation between the k-points, spin-polarised): 95 s on 16 vCPUs (Intel Xeon)."]}}